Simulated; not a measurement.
{"formula": "NdCo3P2", "space_group": "Pmmn", "property": "magnetic moments under pressure", "method": {"name": "r²SCAN, from cells of slightly less and more volume with the shape and atoms relaxed, at 0 K", "program": "our DFT code", "known_error": "In our tests of r²SCAN on three strongly magnetic metals, the net moment's fall with pressure was within 12% of the measured one in two of them, but three times too small in YFe₂, and in 29 crystals whose d ln m/d ln V was 1 or more, another meta-GGA found no magnetic order in half, and typically differed by a factor of two in the rest; none of those tests used our PAW files with 4f in the core."}, "notes": ["The remaining notes are on the crystal's structure and ground state.", "Nd is calculated as trivalent, with its 4f electrons held in the core, so their moment and levels are left out. Its PAW file is pslibrary's, regenerated with an added f projector that was set by agreement with VASP.", "r²SCAN puts the magnetic metals Cr, Fe and Co too low in energy beside many of their compounds, so one that has been made can seem unstable, most of all where that element is among its competing phases.", "r²SCAN can give a metal moments that are too large, or that the real one lacks, and can choose the wrong order."], "structure": {"origin_choice": 2, "cell": {"a": 3.771, "b": 10.556, "c": 12.36}, "sites": [["Nd", "2a", 0.25, 0.25, 0.0184], ["Nd", "4e", 0.25, 0.0648, 0.2935], ["Co", "2a", 0.25, 0.25, 0.4861], ["Co", "2b", 0.25, 0.75, 0.3496], ["Co", "2b", 0.25, 0.75, 0.7963], ["Co", "4e", 0.25, 0.1345, 0.7856], ["Co", "4e", 0.25, 0.5476, 0.071], ["Co", "4e", 0.25, 0.5836, 0.5042], ["P", "2b", 0.25, 0.75, 0.1634], ["P", "2b", 0.25, 0.75, 0.6142], ["P", "4e", 0.25, 0.0979, 0.6019], ["P", "4e", 0.25, 0.5528, 0.8878]], "relaxed_in": "r²SCAN", "starting_structure": "a calculated one from the Materials Project"}, "values": {"log_moment_slope_with_log_volume": 2.63, "hydrostatic_bulk_modulus_GPa": 162}, "ground_state": {"method": "r²SCAN", "program": "our DFT code", "energy_above_hull_meV_per_atom": 28, "magnetic_order_without_4f_moments": "ferrimagnetic"}, "notes_on_the_results": {"notes": ["With 2% less and more volume (steps of 0.02 in ln V), and the shape and atoms relaxed, in the same magnetic order, the pressure changes by +3.40 and −3.06 GPa, which is a bulk modulus of 162 GPa. Each 1% of volume changes a by 0.37%, b by 0.31% and c by 0.32%.", "The integral of the spin density's size, which is 0.41 μB per atom, changes by −5.21% when squeezed and by +5.32% when stretched, so d ln m/d ln V is 2.63. The net moment changes by −0.049 and +0.058 μB per formula unit."]}, "run_times": {"this_property": ["Our DFT code, r²SCAN relaxation in a fixed cell, 6 runs (36 atoms, 180 k-points, spin-polarised): from 1.7 min (3 steps) to 11 min (4 steps) on 16 vCPUs, summing to 23 min."]}}